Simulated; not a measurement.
{"formula": "La3Ga2Si3", "space_group": "Cmcm", "property": "Bader charges", "method": {"name": "r²SCAN, with Bader's analysis of the density", "program": "our DFT code", "known_error": "In our tests on over 100 crystals, our DFT code's and VASP's mean charges of an element differed by 0.01 e in the median, and by about 0.3 e at most, in perchlorates, where our DFT code's match a calculation with all the electrons."}, "notes": ["Sites are numbered by element in the order of the structure's list, and are given only where an element's atoms differ by 0.05 e or more.", "A Bader charge is not an oxidation state: in a salt it's usually smaller, and in an alloy it also counts how the atoms share the space.", "Our own script averages the atoms' charges, and gives any maximum of the density on a bond between two like atoms of a non-metal or metalloid to those atoms.", "Electrons between the atoms, as in an electride, count as an atom's unless the density has a maximum there."], "caution": "The crystal's structure or ground state is in some doubt; see the notes after the results.", "structure": {"cell": {"a": 4.217, "b": 11.411, "c": 15.733}, "sites": [["La", "4c", 0, 0.044, 0.25], ["La", "8f", 0, 0.3485, 0.0912], ["Ga", "8f", 0, 0.3613, 0.6187], ["Si", "4c", 0, 0.7651, 0.25], ["Si", "8f", 0, 0.0653, 0.0567]], "relaxed_in": "r²SCAN", "starting_structure": "a calculated one from the Alexandria database"}, "values": {"mean_charges_e": {"La": 1.35, "Ga": -0.6, "Si": -0.95}, "charges_of_unlike_sites_e": {"La1": 1.27, "La2": 1.4, "Si1": -1.12, "Si2": -0.87}, "mean_basin_volumes_Å3": {"La": 24.1, "Ga": 21.3, "Si": 24.8}}, "ground_state": {"method": "r²SCAN", "program": "our DFT code", "energy_above_hull_meV_per_atom": 75, "magnetic_order": "ferromagnetic", "kind_of_order_is_decided_in_this_method": false}, "notes_on_the_results": {"notes": ["The remaining notes are on the crystal's structure and ground state.", "The magnetic order is undecided, since a rougher run with opposed spins, which are slight within the atomic spheres, ended near or below parallel spins and wasn't followed up. DFT often gives a metal weak moments that the real one lacks, so this one's may not be real."]}, "run_times": {"this_property": ["Our DFT code, r²SCAN single point with Bader charges (16 atoms, 288 k-points, spin-polarised): 69 s on 16 vCPUs (AMD EPYC)."]}}